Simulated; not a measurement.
{"material": "In(101) on SrMoO₄(001) (scheelite structure)", "family": "metal films on oxides and halides", "design": {"metal": "In(101)", "substrate": "SrMoO4(001)"}, "interface": "In(101) on SrMoO₄(001) (scheelite structure)", "metal_structure": "body-centred tetragonal", "model": "A clean film on a clean face, at 0 K. It is strained to a common cell with at least six of its atoms to a layer, and never to a smaller one or a multiple of that, even where the two lattices match, so it usually meets the face at many different sites. The work of adhesion is the work to part them, or twice the metal's surface energy if that is less. The contact angle follows from it by the Young–Dupré equation.", "method": "r²SCAN+rVV10 with PAW at 450 eV, in the DFT code. The learned potential PET-MAD searched for the face's reconstruction and the film's placing, and DFT relaxed the lowest that it found, with the ceramic's lower half held and the film's outer layers rigid. There is no dipole correction. Each material's crystal and surface energy, and an insulator's band edges, were calculated once beforehand, and aren't among this design's timed runs.", "check_against_measurements": {"summary": "The work of adhesion was compared with published wetting, mostly read at second hand (Harding 1970, Ogino 1973, Li 1992, Gladkikh 2015, and others). Nearly all is of liquid drops, whose works were divided by 0.78, the median ratio of the liquids' measured tensions to the calculated surface energies. On 46 pairs, changes were 0.73 J/m² off, against 0.84 for predicting none, but changes of substrate alone were no better than predicting none, and Fe, Co and Ni on silica came out about 1 J/m² too low. So the least change is supported only for a change of metal. A single contact angle, fitted to all pairs, does better, at 0.60. Pairs that reacted in the laboratory were left out, though some are allowed here, such as Ti on MgO. The angle was not scored, and the height and the barrier are unchecked. Three pairs that were found later, on Y₂O₃ and BaTiO₃, were missed by 0.4 to 0.6 J/m², and leave those figures nearly as they are. Only 16 of the listed crystals were compared, so the rest are unchecked, as are films of Sb, Bi and compounds.", "properties": {"work of adhesion": {"bar": "missed, with an error in a change of 0.73 J/m² where at most 0.45 was allowed, and 73% of signs right where 80% were needed", "least_change_taken_as_resolved": "0.8 J/m²"}}, "failed": {"a work of adhesion's change between two substrates": "an error in a change of 0.68 J/m², against a bar of 0.45 and 0.60 for predicting no change"}}, "known_limit": "The work to part is the strained film's, while the metal's surface energy is the unstrained one. The contact angle, the cap on the work of adhesion and any interface energy therefore mix the two, and may be biased where the strain changes the film's area by over 5%, as it does in this cell. The size of that bias wasn't calculated.", "warnings": ["A barrier below about 1 eV may be no barrier at all, since r²SCAN's Fermi level stops near its own conduction edge, which lies up to 0.8 eV below HSE06's.", "There is no Hubbard U, and no spin unless the metal is a magnet, so electrons that pass to the oxide's cations are poorly described."], "work_of_adhesion_J_per_m2": 0.38, "work_to_part_J_per_m2": 0.38, "work_to_part_before_sides_relax_J_per_m2": 0.39, "work_to_part_by_PET_MAD_J_per_m2": 0.29, "given_back_as_sides_relax_J_per_m2": {"film": 0.0, "ceramic": 0.01}, "contact_angle_degrees": 105, "metal_surface_energy_J_per_m2": 0.52, "ceramic_surface_energy_mean_of_both_faces_J_per_m2": 0.67, "first_layer_above_highest_ceramic_atom_angstrom": 2.73, "first_layer_to_nearest_ceramic_atom": {"In–O": {"least_angstrom": 2.62, "mean_angstrom": 3.15, "film_atoms": 10, "film_atoms_near_the_least": 4, "near_means_within_angstrom": 0.35}, "In–Sr": {"least_angstrom": 3.87, "mean_angstrom": 4.21, "film_atoms": 10, "film_atoms_near_the_least": 5, "near_means_within_angstrom": 0.35}, "In–Mo": {"least_angstrom": 3.94, "mean_angstrom": 4.31, "film_atoms": 10, "film_atoms_near_the_least": 5, "near_means_within_angstrom": 0.35}}, "in_the_top_angstrom_of_a_cell_of_the_bare_face": "2 O, 1 Sr and 1 Mo", "area_angstrom2": 87.0, "film_principal_strains": [-0.0207, -0.0649], "angle_as_laid_between_film_shortest_in_plane_bond_and_face_shortest_repeat_degrees": 31.0, "k_mesh": [5, 2, 1], "electron_barrier_with_HSE06_edges_eV": 0.77, "ceramic_HSE06_gap_on_its_mesh_eV": 5.23, "barrier_range_over_the_middle_atoms_eV": 0.22, "barrier_definition": "The bulk's HSE06 conduction edge, lined up on the electrostatic potential at the slab's middle atoms, less the slab's r²SCAN+rVV10 Fermi level. The range is the span of those atoms' line-ups. That span is between single sites of a thin, relaxed slab, and isn't the mean's error. In 173 test designs the innermost atoms alone moved the mean by at most about 0.25 eV.", "bulk_HSE06_and_r2SCAN_edges_seconds_on_16_CPUs": 236, "crystals": ["SrMoO₄ is indexed in I41/a, with a = 5.385 Å, c = 11.894 Å, as DFT relaxed it. It started from the Crystallography Open Database's entry 4001303, which PET-MAD relaxed first."], "structure_relaxed_by_PET_MAD": {"cell_angstrom": [[5.385, 0.0, 0.0], [0.0, 16.154, 0.0], [0.0, 0.0, 33.293]], "elements": ["O", "O", "O", "O", "O", "O", "Sr", "Sr", "Sr", "Mo", "Mo", "Mo", "O", "O", "O", "O", "O", "O", "O", "O", "O", "O", "O", "O", "Sr", "Sr", "Sr", "Mo", "Mo", "Mo", "O", "O", "O", "O", "O", "O", "O", "O", "O", "O", "O", "O", "Sr", "Sr", "Sr", "Mo", "Mo", "Mo", "O", "O", "O", "O", "O", "O", "O", "O", "O", "O", "O", "O", "Sr", "Sr", "Sr", "Mo", "Mo", "Mo", "O", "O", "O", "O", "O", "O", "In", "In", "In", "In", "In", "In", "In", "In", "In", "In", "In", "In", "In", "In", "In", "In", "In", "In", "In", "In", "In", "In", "In", "In", "In", "In", "In", "In", "In", "In", "In", "In", "In", "In", "In", "In", "In", "In", "In", "In"], "positions_angstrom": [[0.824, 3.875, 5.501], [0.824, 9.26, 5.501], [0.824, 14.645, 5.501], [4.562, 1.513, 5.5], [4.562, 6.898, 5.5], [4.562, 12.282, 5.5], [2.694, 5.385, 6.461], [2.694, 10.77, 6.461], [2.694, 0.0, 6.461], [0.002, 2.693, 6.497], [0.002, 8.078, 6.497], [0.002, 13.463, 6.497], [4.092, 3.539, 7.417], [4.092, 8.924, 7.417], [4.092, 14.309, 7.417], [1.297, 1.846, 7.415], [1.297, 7.231, 7.415], [1.297, 12.615, 7.415], [4.119, 0.786, 8.418], [4.119, 6.171, 8.418], [4.119, 11.555, 8.418], [1.269, 4.599, 8.419], [1.269, 9.984, 8.419], [1.269, 15.368, 8.419], [2.693, 2.692, 9.389], [2.693, 8.077, 9.389], [2.693, 13.461, 9.389], [0.001, 16.154, 9.388], [0.001, 5.384, 9.388], [0.001, 10.769, 9.388], [4.629, 4.112, 10.367], [4.629, 9.497, 10.367], [4.629, 14.882, 10.367], [0.756, 1.272, 10.367], [0.756, 6.657, 10.367], [0.756, 12.041, 10.367], [3.443, 1.273, 11.47], [3.451, 6.642, 11.479], [3.457, 12.032, 11.441], [1.943, 4.114, 11.476], [1.934, 9.504, 11.447], [1.933, 14.899, 11.466], [0.0, 2.695, 12.353], [0.01, 8.068, 12.348], [-0.002, 13.464, 12.338], [2.69, 16.16, 12.44], [2.697, 5.378, 12.452], [2.699, 10.768, 12.41], [1.429, 0.797, 13.437], [1.428, 6.175, 13.425], [1.442, 11.573, 13.392], [3.956, 4.579, 13.444], [3.966, 9.97, 13.387], [3.957, 15.356, 13.408], [1.397, 3.525, 14.445], [1.425, 8.912, 14.429], [1.373, 14.258, 14.44], [3.98, 1.846, 14.431], [4.01, 7.261, 14.442], [3.986, 12.643, 14.418], [-0.012, -0.034, 15.34], [0.013, 5.406, 15.374], [0.006, 10.779, 15.275], [2.697, 2.692, 15.332], [2.72, 8.097, 15.346], [2.683, 13.442, 15.336], [1.866, 1.51, 16.392], [1.913, 6.913, 16.357], [1.889, 12.214, 16.366], [3.525, 3.856, 16.362], [3.552, 9.303, 16.371], [3.468, 14.643, 16.34], [4.332, 12.974, 19.368], [7.037, 14.694, 19.333], [4.335, 16.313, 19.371], [6.995, 17.844, 18.811], [4.232, 19.519, 19.086], [6.899, 21.111, 19.279], [4.191, 22.733, 19.255], [6.848, 24.436, 19.408], [4.136, 25.882, 18.774], [6.985, 11.558, 18.769], [7.792, 13.087, 22.082], [5.107, 14.719, 22.088], [7.788, 16.373, 22.083], [5.115, 17.979, 22.039], [7.794, 19.546, 22.039], [5.086, 21.169, 22.053], [7.783, 22.785, 22.087], [5.063, 24.431, 22.077], [7.812, 26.07, 22.044], [5.131, 11.448, 22.029], [7.846, 13.058, 25.094], [5.153, 14.674, 25.094], [7.846, 16.289, 25.094], [5.153, 17.904, 25.094], [7.846, 19.52, 25.094], [5.153, 21.135, 25.094], [7.846, 22.751, 25.094], [5.153, 24.366, 25.094], [7.846, 25.981, 25.094], [5.153, 27.597, 25.094], [3.271, 14.831, 27.793], [5.964, 16.446, 27.793], [3.271, 18.061, 27.793], [5.964, 19.677, 27.793], [3.271, 21.292, 27.793], [5.964, 22.908, 27.793], [3.271, 24.523, 27.793], [5.964, 26.138, 27.793], [3.271, 27.754, 27.793], [5.964, 13.215, 27.793]]}, "structure_relaxed_by_DFT": {"cell_angstrom": [[5.385, 0.0, 0.0], [0.0, 16.154, 0.0], [0.0, 0.0, 33.293]], "elements": ["O", "O", "O", "O", "O", "O", "Sr", "Sr", "Sr", "Mo", "Mo", "Mo", "O", "O", "O", "O", "O", "O", "O", "O", "O", "O", "O", "O", "Sr", "Sr", "Sr", "Mo", "Mo", "Mo", "O", "O", "O", "O", "O", "O", "O", "O", "O", "O", "O", "O", "Sr", "Sr", "Sr", "Mo", "Mo", "Mo", "O", "O", "O", "O", "O", "O", "O", "O", "O", "O", "O", "O", "Sr", "Sr", "Sr", "Mo", "Mo", "Mo", "O", "O", "O", "O", "O", "O", "In", "In", "In", "In", "In", "In", "In", "In", "In", "In", "In", "In", "In", "In", "In", "In", "In", "In", "In", "In", "In", "In", "In", "In", "In", "In", "In", "In", "In", "In", "In", "In", "In", "In", "In", "In", "In", "In", "In", "In"], "positions_angstrom": [[0.824, 3.875, 5.501], [0.824, 9.26, 5.501], [0.824, 14.645, 5.501], [4.562, 1.513, 5.5], [4.562, 6.898, 5.5], [4.562, 12.282, 5.5], [2.694, 5.385, 6.461], [2.694, 10.77, 6.461], [2.694, 0.0, 6.461], [0.002, 2.693, 6.497], [0.002, 8.078, 6.497], [0.002, 13.463, 6.497], [4.092, 3.539, 7.417], [4.092, 8.924, 7.417], [4.092, 14.309, 7.417], [1.297, 1.846, 7.415], [1.297, 7.231, 7.415], [1.297, 12.615, 7.415], [4.119, 0.786, 8.418], [4.119, 6.171, 8.418], [4.119, 11.555, 8.418], [1.269, 4.599, 8.419], [1.269, 9.984, 8.419], [1.269, 15.368, 8.419], [2.693, 2.692, 9.389], [2.693, 8.077, 9.389], [2.693, 13.461, 9.389], [0.001, 16.154, 9.388], [0.001, 5.384, 9.388], [0.001, 10.769, 9.388], [4.629, 4.112, 10.367], [4.629, 9.497, 10.367], [4.629, 14.882, 10.367], [0.756, 1.272, 10.367], [0.756, 6.657, 10.367], [0.756, 12.041, 10.367], [3.452, 1.253, 11.412], [3.454, 6.627, 11.415], [3.456, 12.012, 11.392], [1.936, 4.133, 11.422], [1.928, 9.525, 11.392], [1.929, 14.915, 11.407], [0.001, 2.693, 12.369], [0.003, 8.073, 12.355], [-0.002, 13.462, 12.35], [2.69, 16.158, 12.41], [2.696, 5.382, 12.419], [2.693, 10.768, 12.393], [1.432, 0.811, 13.384], [1.432, 6.189, 13.379], [1.433, 11.584, 13.353], [3.955, 4.573, 13.39], [3.954, 9.952, 13.352], [3.952, 15.344, 13.364], [1.398, 3.553, 14.347], [1.405, 8.949, 14.287], [1.381, 14.303, 14.316], [3.982, 1.818, 14.322], [4.001, 7.227, 14.327], [3.984, 12.592, 14.287], [-0.002, -0.026, 15.344], [0.006, 5.407, 15.363], [0.002, 10.773, 15.309], [2.697, 2.682, 15.225], [2.702, 8.108, 15.202], [2.685, 13.436, 15.197], [1.875, 1.522, 16.279], [1.875, 6.965, 16.246], [1.888, 12.251, 16.226], [3.536, 3.825, 16.266], [3.503, 9.297, 16.221], [3.499, 14.603, 16.219], [4.258, 13.06, 19.049], [6.945, 14.678, 19.063], [4.243, 16.297, 19.043], [6.929, 17.877, 18.873], [4.208, 19.516, 18.95], [6.896, 21.094, 19.083], [4.191, 22.726, 19.027], [6.879, 24.323, 19.004], [4.19, 25.955, 18.974], [6.934, 11.453, 18.974], [7.778, 13.14, 21.832], [5.08, 14.765, 21.793], [7.772, 16.392, 21.817], [5.088, 17.995, 21.79], [7.775, 19.596, 21.837], [5.072, 21.211, 21.793], [7.775, 22.842, 21.823], [5.08, 24.456, 21.788], [7.777, 26.068, 21.822], [5.09, 11.518, 21.796], [7.877, 13.054, 24.825], [5.185, 14.67, 24.825], [7.877, 16.285, 24.825], [5.185, 17.901, 24.825], [7.877, 19.516, 24.825], [5.185, 21.131, 24.825], [7.877, 22.747, 24.825], [5.185, 24.362, 24.825], [7.877, 25.978, 24.825], [5.185, 27.593, 24.825], [3.302, 14.827, 27.524], [5.995, 16.442, 27.524], [3.302, 18.058, 27.524], [5.995, 19.673, 27.524], [3.302, 21.288, 27.524], [5.995, 22.904, 27.524], [3.302, 24.519, 27.524], [5.995, 26.135, 27.524], [3.302, 27.75, 27.524], [5.995, 13.211, 27.524]]}, "run_times": ["search of a film's placings with PET-MAD (112 atoms): 208 s on 16 vCPUs (AMD EPYC).", "r²SCAN+rVV10 relaxation of a slab, 5 runs (40 to 112 atoms): 42 to 708 s each on 16 vCPUs (AMD EPYC, Intel Xeon).", "r²SCAN+rVV10 levels of a slab (112 atoms): 76 s on 16 vCPUs (AMD EPYC)."]}